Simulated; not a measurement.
{"formula": "VNi2Ir", "space_group": "I-4m2", "property": "electric field gradients and quadrupole couplings", "method": {"name": "r²SCAN", "program": "our DFT code", "known_error": "These runs use's own PAW data, which differ from the ground state's."}, "notes": ["The gradients are for atoms at rest. Vzz is the tensor's principal value of largest size. A coupling is the size of eQVzz/h, for the isotope's tabulated quadrupole moment Q (Stone, IAEA, INDC(NDS)-0833, 2021). A site's number counts its element's sites in the structure's order.", "Spin–orbit coupling is left out, which can move the gradients at and beside Ir. In our tests it moved some heavy elements' by next to nothing, and Bi's in Bi₂Se₃ by over half."], "caution": "Some of these results are doubtful; see the notes after them.", "structure": {"cell": {"a": 3.646, "c": 7.205}, "sites": [["V", "2a", 0, 0, 0], ["Ni", "2b", 0, 0, 0.5], ["Ni", "2c", 0, 0.5, 0.25], ["Ir", "2d", 0, 0.5, 0.75]], "relaxed_in": "r²SCAN", "starting_structure": "a calculated one from the Alexandria database"}, "values": {"sites": {"V": {"Vzz_1e21_V_per_m2": -2.3, "asymmetry": 0.0, "isotope": "51V", "quadrupole_coupling_size_MHz": 2.89, "highest_NQR_line_MHz": 0.62}, "Ni1": {"Vzz_1e21_V_per_m2": -3.7, "asymmetry": 0.0, "isotope": "61Ni", "quadrupole_coupling_size_MHz": 14.5, "highest_NQR_line_MHz": 7.25}, "Ni2": {"Vzz_1e21_V_per_m2": 0.41, "asymmetry": 0.0, "isotope": "61Ni", "quadrupole_coupling_size_MHz": 1.59, "highest_NQR_line_MHz": 0.797}, "Ir": {"Vzz_1e21_V_per_m2": 0.3, "asymmetry": 0.0, "Vzz_axis": "along c", "isotope": "191Ir", "quadrupole_coupling_size_MHz": 5.86, "highest_NQR_line_MHz": 2.93}}}, "ground_state": {"method": "r²SCAN", "program": "our DFT code", "energy_above_hull_meV_per_atom": 1, "magnetic_order": "none"}, "notes_on_the_results": {"notes": ["By Löwdin's projections in our DFT code, Ir's d orbitals hold 8.00 electrons, and dxy + dx²−y² − (dxz + dyz)/2 − dz² is +0.03, with z along the axis of Vzz. These counts move charge from anions to cations, so they compare only between sites with like neighbours, and to about 0.03 electron. A positive imbalance makes Vzz more positive, but uneven p orbitals, which aren't counted, often outweigh it.", "The gradient at Ir is less sure than the known error says.", "The gradient at Ni1 and Ni2 is less sure than the known error says. In our repeats of gradients over 0.3 × 10²¹ V/m² that passed our other checks, our DFT code's and VASP's sizes differed by over a quarter at 17 of 48 sites of Ni, against 4% of the sites of most other elements.", "At V, Ni1 and Ni2, a coarser mesh of k-points may change the gradient by up to a quarter, or by 0.04 × 10²¹ V/m² where it is small."]}, "run_times": {"this_property": ["Our DFT code, r²SCAN single point with electric field gradients (4 atoms, 21,296 k-points): 1.9 min on 4 vCPUs (Intel Xeon).", "Our DFT code, r²SCAN single point with electric field gradients on a coarser k-mesh as a check (4 atoms, 8,192 k-points): 70 s on 4 vCPUs (Intel Xeon).", "Our DFT code, r²SCAN single point (4 atoms, 4,500 k-points): 32 s on 4 vCPUs (AMD EPYC).", "Together these used 14 vCPU-minutes."]}}